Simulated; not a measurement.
{"formula": "Na2SmBiSe4", "space_group": "P2/m", "property": "refractive index and optical absorption", "method": {"name": "r²SCAN+rVV10 by independent particles, moved to HSE06's gap, without excitons, local fields, phonons or spin–orbit coupling", "program": "Our DFT code (and our DFT code for the ground state's spin–orbit coupling)", "known_error": "We have no test with 4f electrons held in the core, and in our tests on 54 other crystals with direct gaps over 1.2 eV, it missed the refractive index measured below the gap by 3% on average."}, "notes": ["If p, d or f levels of Bi form a band edge, spin–orbit coupling mixes them, which can shrink the spread between polarisations. The 4f electrons of Sm are held in the core, so every transition from or to them is missing, and the real crystal can absorb light below these onsets.", "The onsets share the error of HSE06's gap. In our tests on 56 compounds of Tl, Pb or Bi, HSE06 without spin–orbit coupling missed the measured gap by 0.5 eV on average, and was usually too wide.", "Coordinates of k are in the reciprocal axes of the conventional cell.", "The remaining notes are on the crystal's structure and ground state.", "Sm is calculated as trivalent, with its 4f electrons held in the core, so their moment and levels are left out. Its PAW file is pslibrary's, regenerated with an added f projector that was set by agreement with VASP.", "Sm's empty 4f level may really lie below the conduction band, and narrow the gap.", "Without spin–orbit coupling, the gap in r²SCAN+rVV10 of a compound of Pb, Bi or Po can be far wider than the real one, as it is in PbTe and Bi₂Te₃.", "With spin–orbit coupling a gap in r²SCAN+rVV10 is usually too narrow, so it needn't be nearer the real one than the gap without."], "values": {"refractive_index_at_long_wavelengths": 2.75, "electronic_permittivity": 7.56, "refractive_index_at_589_nm": 3.07, "refractive_index_at_589_nm_by_polarisation": {"nearly perpendicular to the ab plane": 2.87, "at 7° from a": 3.14, "along b": 3.2}, "birefringence_at_long_wavelengths": 0.21, "birefringence_at_589_nm": 0.332, "abbe_number": null, "onset_of_direct_absorption_at_1_per_μm_eV": 2.68, "onset_above_band_gap_eV": 0.45, "onset_of_direct_absorption_at_10_per_μm_eV": 3.11, "direct_absorption_at_589_nm_per_μm": 0, "efficiency_of_an_ideal_solar_cell_0.5_μm_thick_by_direct_absorption_percent": 8.8}, "structure": {"cell": {"a": 7.271, "b": 4.185, "c": 7.319, "beta": 109.28}, "sites": [["Na", "1a", 0, 0, 0], ["Na", "1e", 0.5, 0.5, 0], ["Sm", "1f", 0, 0.5, 0.5], ["Bi", "1g", 0.5, 0, 0.5], ["Se", "2m", 0.2448, 0, 0.7382], ["Se", "2n", 0.2513, 0.5, 0.259]], "relaxed_in": "r²SCAN+rVV10", "starting_structure": "a calculated one from the Alexandria database"}, "ground_state": {"method": "r²SCAN+rVV10", "program": "Our DFT code, and our DFT code for spin–orbit coupling", "energy_above_hull_meV_per_atom": 2, "magnetic_order_without_4f_moments": "none"}, "notes_on_the_results": {"notes": ["Every transition is moved up by 0.28 eV, which makes the least direct gap 2.47 eV, as in HSE06. The band gap in HSE06 is 2.23 eV, and without phonons nothing is absorbed between the two.", "The transition across r²SCAN+rVV10's least direct gap, at the zone-boundary point k = (0.5, 0, 0), is allowed: its Kane energy 2|p|²/m is 1.44 eV, as a mean over polarisations.", "Some polarisation reaches 1 per μm at 2.50 eV, and at 2.76 eV all of them do, a spread of 0.26 eV. The first polarisation lies at 5° from a and the last along c, 76° apart.", "Up to 9 eV, the mean ε₂, smoothed by 0.1 eV, has a peak of 17 at 4.1 eV.", "The mean index rises by 0.3513 from 656 to 486 nm, for an Abbe number of 5.9, which doesn't count, since the crystal absorbs at or near those wavelengths.", "The mean indices, the absorption, its onsets and the efficiency are from n and k averaged over the three principal polarisations, whose permittivities are the eigenvalues of the complex tensor. The electronic permittivity is the mean of those eigenvalues in the static limit, and so needn't be the mean index squared.", "Sunlight (AM1.5G) offers 10.1 mA/cm² above the band gap of 2.23 eV, of which a film 500 nm thick on a mirror, with no reflection at its front, absorbs 5.0 by direct transitions. With only the radiative loss of a perfect absorber with that gap, a film's efficiency would be 8.8%.", "Spin–orbit coupling, which is left out, narrows the least direct gap by an estimated 0.48 eV, and may move the onsets by as much. The absorption at 589 nm could then be much stronger. A solar cell's efficiency could be far from this one. That estimate is from r²SCAN's gaps with and without the coupling, in our DFT code.", "The remaining notes are on the crystal's structure and ground state.", "The earlier builds can't add it with PAW files that hold 4f electrons in the core. The two runs' gaps are 1.53 eV with the coupling and 1.98 eV without it, and the gap that is given adds that change to the ground state's own."]}, "run_times": {"this_property": ["Our DFT code, HSE06 single point with band energies (8 atoms, 48 k-points, bands at 7 k-points): 2.7 min on 16 vCPUs (Intel Xeon).", "Our DFT code, r²SCAN+rVV10 single point with independent-particle optics (8 atoms, 80 k-points, 98 bands, k·p interpolation between the k-points): 61 s on 4 vCPUs (Intel Xeon).", "Our DFT code, r²SCAN+rVV10 single point with independent-particle optics (8 atoms, 80 k-points, 1 k-point for the optics, 20 empty bands): 29 s on 4 vCPUs (Intel Xeon).", "Together these used 49 vCPU-minutes."]}}